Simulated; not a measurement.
{"formula": "Mg3Te2Se", "space_group": "Cc", "property": "point defect", "of": {"defect": "Li on Mg's site", "site": ["Mg", "4a", 0, 0.0735, 0]}, "method": {"name": "HSE06 supercell at one k-point, with the atoms held where r²SCAN+rVV10 left them after a search in PBEsol, and corrected for its size", "program": "VASP 6.6.1, with our DFT code for the band gap and the permittivities, and pydefect 0.10.1 for the correction", "known_error": "Only two deep acceptors' levels were checked, which were 0.06 and 0.13 eV deeper than measured; it binds localised holes less deeply than our study in r²SCAN, by up to 2 eV in the widest gaps."}, "notes": ["Only the nearest neighbours are listed, so longer bonds may be left out.", "The remaining notes are on the crystal's structure and ground state.", "The gap in r²SCAN+rVV10 is typically 20 to 30% too narrow, by our tests.", "With spin–orbit coupling a gap in r²SCAN+rVV10 is usually too narrow, so it needn't be nearer the real one than the gap without."], "caution": "Some of these results are doubtful; see the notes after them.", "structure": {"cell": {"a": 7.672, "b": 13.301, "c": 7.658, "beta": 109.33}, "sites": [["Mg", "4a", 0, 0.0735, 0], ["Mg", "4a", 0.0055, 0.239, 0.5225], ["Mg", "4a", 0.0302, 0.416, 0.023], ["Te", "4a", 0.3851, 0.0843, 0.1393], ["Te", "4a", 0.3874, 0.254, 0.6392], ["Se", "4a", 0.3868, 0.4202, 0.1406]], "relaxed_in": "r²SCAN+rVV10", "starting_structure": "a calculated one from the Alexandria database"}, "values": {"host_band_gap_eV": 3.2, "stable_charges": [0, -1], "further_charges_may_be_stable": true, "transition_levels": [{"charges": "0/-1", "above_valence_band_eV": null, "below_conduction_band_eV": null}]}, "ground_state": {"method": "r²SCAN+rVV10", "program": "our DFT code", "energy_above_hull_meV_per_atom": 18, "magnetic_order": "none"}, "notes_on_the_results": {"notes": ["Charges from +1 to −1 were calculated, in a supercell of 48 atoms whose images lie 11.7 Å apart. There, at one mean-value k-point, away from Γ, VASP relaxed twelve defect structures with PBEsol, and then, with r²SCAN+rVV10, the best at each charge that the defect held. A relaxation stops, often at its first step in the second functional, once it is predicted to gain under 4 meV more in the first or 8 meV in the second, and that gain is counted. One that runs out of steps may have up to 50 meV left. The size correction (after Kumagai and Oba) uses a static permittivity of 7.1. Of three sites it is on the one that is lowest at a charge of −1, by 0.02 and 0.03 eV in PBEsol. Its other charges were started only there, and on another site its levels may differ.", "VASP then ran HSE06 on two of the defect's structures and on the perfect cell, with the atoms held. Those are the states that were stable in r²SCAN or might become so, and the hybrid hasn't tested any other charge. The valence-band top is the perfect cell's highest level, moved by r²SCAN's step from its k-point to the true top, and the gap of 3.2 eV is HSE06's by our DFT code. These values leave out spin–orbit coupling, which narrows the ground state's gap by 0.19 eV.", "As the Fermi level rises through the gap, the defect's charge goes from 0 to −1. (0/−1) isn't settled: at a charge of 0, the study in r²SCAN, with self-interaction taken out, traps its hole, and the hybrid binds it less than that study does, and by under 0.6 eV if at all, on a structure from that study. It isn't known whether the defect can turn positive.", "Counting from the valence-band top, the study from r²SCAN+rVV10's energies, in the same gap, has (0/−1) at 0.88 eV. That study's energy at a charge of 0 isn't plain r²SCAN's, whose self-interaction tends to spread a carrier. The trapped hole's energy is taken from its orbital, as calculated in the same structure without that carrier.", "At a charge of −1, it has 2 Se at 2.55 Å and 2 Te at 2.76 Å, where Mg had 2 Se at 2.59 Å and 2 Te at 2.79 Å.", "With self-interaction taken out, the study in r²SCAN traps a hole 0.88 eV from the valence-band top, at a charge of 0. Methods can differ by half an eV or more on such a carrier, even on one structure.", "These further numbers aren't settled. A state at a charge of 0 isn't counted, since a carrier is bound less than in r²SCAN with its self-interaction taken out. If it is counted, then by HSE06's own states, at 0 and −1, (0/−1) lies 0.46 eV above the valence-band top. The energy of so spread a hole depends on the cell. At its one k-point, the perfect crystal's highest filled level lies 0.03 eV below the valence-band top, and the hole gains up to 0.09 eV by exchange with itself.", "No starting structure put a second hole into the first one's distortion, so a state with two may lie lower than any here, which would deepen its level or add one.", "HSE06 often makes so wide a gap too narrow, by a few tenths of an eV or, in the widest, by over 2 eV, so levels may lie further from one edge or both than is given, and one just inside the true gap may be missed."]}, "run_times": {"this_property": ["Our DFT code, r²SCAN single point, 2 runs (12 atoms): 9 s (3×3×3 k-mesh) and 24 s (5×5×5 k-mesh) on 4 vCPUs (AMD EPYC).", "Our DFT code, r²SCAN single point with band energies (12 atoms, 3×3×3 k-mesh, bands at 72 k-points): 13 s on 16 vCPUs (AMD EPYC).", "Our DFT code, r²SCAN single point with band energies (12 atoms, 3×3×3 k-mesh, bands at 13 k-points): 17 s on 4 vCPUs (AMD EPYC).", "Our DFT code, HSE06 single point with band energies (12 atoms, 20 k-points, bands at 2 k-points): 1.7 min on 16 vCPUs (AMD EPYC).", "Our DFT code, r²SCAN single point with band energies (12 atoms, 4×4×4 k-mesh, bands at 4 k-points): 24 s on 4 vCPUs (AMD EPYC).", "Our DFT code, r²SCAN DFPT Γ-point phonons, permittivity and Born charges with their ground state (12 atoms, 3×3×3 k-mesh, further k-points of its own for the field's response): 80 s on 16 vCPUs (AMD EPYC).", "pydefect, finite-size charge corrections, 20 runs: 2 to 4 s each on 4 vCPUs (AMD EPYC), summing to 54 s.", "Its runs, timed or not, include those on the perfect crystal, and the semilocal search for the defect's structures."]}}